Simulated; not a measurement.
{"formula": "TiNbZnIn", "space_group": "Pmmm", "property": "Bader charges", "method": {"name": "r²SCAN, with Bader's analysis of the density", "program": "our DFT code", "known_error": "In our tests on over 100 crystals, our DFT code's and VASP's mean charges of an element differed by 0.01 e in the median, and by about 0.3 e at most, in perchlorates, where our DFT code's match a calculation with all the electrons."}, "notes": ["A Bader charge is not an oxidation state: in a salt it's usually smaller, and in an alloy it also counts how the atoms share the space.", "Our own script averages the atoms' charges, and gives any maximum of the density on a bond between two like atoms of a non-metal or metalloid to those atoms.", "Electrons between the atoms, as in an electride, count as an atom's unless the density has a maximum there."], "structure": {"cell": {"a": 3.98, "b": 4.015, "c": 4.324}, "sites": [["Ti", "1a", 0, 0, 0], ["Nb", "1f", 0.5, 0.5, 0], ["Zn", "1g", 0, 0.5, 0.5], ["In", "1d", 0.5, 0, 0.5]], "relaxed_in": "r²SCAN", "starting_structure": "a calculated one from the Alexandria database"}, "values": {"mean_charges_e": {"Ti": 1.07, "Nb": 0.2, "Zn": -0.62, "In": -0.65}, "mean_basin_volumes_Å3": {"Ti": 11.9, "Nb": 18.8, "Zn": 17.1, "In": 21.4}}, "ground_state": {"method": "r²SCAN", "program": "our DFT code", "energy_above_hull_meV_per_atom": 39, "magnetic_order": "none"}, "run_times": {"this_property": ["Our DFT code, r²SCAN single point with Bader charges (4 atoms, 2,904 k-points): 35 s on 4 vCPUs (AMD EPYC)."]}}